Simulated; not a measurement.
{"formula": "AgZn3", "space_group": "Pmmn", "property": "Bader charges", "method": {"name": "r²SCAN, with Bader's analysis of the density", "program": "our DFT code", "known_error": "In our tests on over 100 crystals, our DFT code's and VASP's mean charges of an element differed by 0.01 e in the median, and by about 0.3 e at most, in perchlorates, where our DFT code's match a calculation with all the electrons."}, "notes": ["A Bader charge is not an oxidation state: in a salt it's usually smaller, and in an alloy it also counts how the atoms share the space.", "Our own script averages the atoms' charges, and gives any maximum of the density on a bond between two like atoms of a non-metal or metalloid to those atoms.", "Electrons between the atoms, as in an electride, count as an atom's unless the density has a maximum there."], "values": {"mean_charges_e": {"Ag": -0.37, "Zn": 0.12}, "mean_basin_volumes_Å3": {"Ag": 17.8, "Zn": 13.8}}, "structure": {"origin_choice": 2, "cell": {"a": 4.383, "b": 5.573, "c": 4.842}, "sites": [["Ag", "2a", 0.25, 0.25, 0.1569], ["Zn", "2b", 0.25, 0.75, 0.1801], ["Zn", "4e", 0.25, 0.0018, 0.6617]], "relaxed_in": "r²SCAN", "starting_structure": "a calculated one from the Open Quantum Materials Database"}, "ground_state": {"method": "r²SCAN", "program": "our DFT code", "energy_above_hull_meV_per_atom": 1, "magnetic_order": "none"}, "run_times": {"this_property": ["Our DFT code, r²SCAN single point with Bader charges (8 atoms, 756 k-points): 19 s on 4 vCPUs (AMD EPYC)."]}}